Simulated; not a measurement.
{"formula": "Cd", "space_group": "P6_3/mmc", "property": "sound speeds, the Debye temperature, and rough estimates of the thermal conductivity", "method": {"name": "Christoffel's equation for sound, starting from the crystal as relaxed in optB88-vdW", "program": "VASP 6.6.1", "run_in": "optB88-vdW", "by_quantity": ["Debye temperature, longitudinal speed of sound, transverse speed of sound: optB88-vdW, from the elastic constants"], "in_general": "The elastic constants, from strained cells in the ground state's own method, give the speeds and the Debye temperature. Cahill's model gives the conductivity of a glass, and Slack's formula a rough one for the crystal, with no scattering calculated and the anharmonicity guessed from Poisson's ratio. In our test on 51 measured crystals, with r²SCAN's elastic constants, Slack's was typically off by a factor of 2.6, either way. The ground state's own program gives the stresses. Our own scripts fit the elastic constants to them, and apply the published formulas."}, "structure": {"cell": {"a": 3, "c": 5.795}, "sites": [["Cd", "2c", "1/3", "2/3", 0.25]], "relaxed_in": "optB88-vdW", "starting_structure": "a measured one from the Crystallography Open Database"}, "values": {"longitudinal_sound_speed_of_a_polycrystal_in_km/s": 2.69, "shear_sound_speed_of_a_polycrystal_in_km/s": 1.24, "Debye_mean_of_the_sound_speeds_in_km/s": 1.37, "highest_sound_speed_in_any_direction_in_km/s": 3.19, "lowest_sound_speed_in_any_direction_in_km/s": 1.02, "acoustic_impedance_of_a_polycrystal_in_MRayl": 22.2, "Debye_temperature_from_the_elastic_constants_in_K": 144, "least_lattice_thermal_conductivity_at_300_K_by_Cahill's_model_in_W/(m_K)": 0.35, "lattice_thermal_conductivity_at_300_K_by_Slack's_formula_in_W/(m_K)": null}, "notes_on_the_results": {"notes": ["Sound, from the elastic constants by VASP's optB88-vdW: in a polycrystal 2.69 km/s lengthwise and 1.24 in shear, from a bulk modulus of 42.9 GPa, a shear modulus of 12.7 GPa and a density of 8.26 g/cm³. Its acoustic impedance is 22.2 MRayl.", "The three waves' speeds in km/s are 3.19, 1.40 and 1.02 along a; 2.28, 1.02 and 1.02 along c. Over all directions they range from 1.02 to 3.19.", "Debye temperature: 144 K, from a mean speed of 1.37 km/s, which is over the single crystal's directions and weights the slowest waves most.", "Cahill's model gives 0.35 W/(m K) at 300 K for the conductivity that its lattice would have as a glass, which is roughly the least that it could have.", "In optB88-vdW it is a metal, whose electrons carry and scatter heat, so Slack's estimate is left out."]}, "run_times": {"this_calculation": ["The learned potential PET-OMat, finite-difference Hessian to precondition DFT's relaxation, 4 runs (2 atoms): 1 to 8 s each on 4 vCPUs (AMD EPYC), summing to 18 s.", "VASP, optB88-vdW relaxation in a fixed cell for the elastic constants, 4 runs (2 atoms, 10,206 k-points): from 42 s (1 step) to 9.4 min (3 steps) on 16 vCPUs (AMD EPYC), summing to 20 min.", "Together these used 5.3 vCPU-hours."]}}